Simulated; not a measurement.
{"formula": "CaCO3", "space_group": "C2/c", "property": "electronic permittivity and Born charges", "method": {"name": "HSE06 perturbation theory, with the ions held, on the structure from r²SCAN", "program": "dft", "known_error": "In our tests of HSE06 on 19 crystals without moments, the electronic permittivity was typically 2% from the measured one, and at worst 35% too low."}, "notes": ["The indices and the reflectance, at normal incidence, hold well below the gap and above the vibrations, and the polarisability is by Clausius and Mossotti's relation. A single permittivity is a mean over directions, and the single index and the reflectance follow from the mean electronic permittivity. The principal indices are listed lowest first, and the birefringence is their spread.", "Tensors have x along a and y in the plane of a and b, and a Born tensor is that of the atom at its site's listed position, with a row for each direction of the field. An element's sites are numbered in the structure's order.", "The remaining notes are on the crystal's structure and ground state.", "The gap in r²SCAN is typically 20 to 30% too narrow, by our tests."], "caution": "Some of these results are doubtful; see the notes after them.", "structure": {"cell": {"a": 12.323, "b": 7.181, "c": 9.389, "beta": 115.38}, "sites": [["Ca", "4c", 0.25, 0.25, 0], ["Ca", "8f", 0.0745, 0.2276, 0.4989], ["C", "4e", 0, 0.549, 0.25], ["C", "8f", 0.1907, 0.1026, 0.2658], ["O", "4e", 0, 0.37, 0.25], ["O", "8f", 0.0452, 0.3643, 0.8831], ["O", "8f", 0.1003, 0.0555, 0.1386], ["O", "8f", 0.1984, 0.0601, 0.4032], ["O", "8f", 0.2237, 0.3047, 0.7437]], "relaxed_in": "r²SCAN", "starting_structure": "a calculated one from the Materials Project"}, "values": {"electronic_permittivity": 2.52, "refractive_index": 1.59, "principal_refractive_indices": [1.549, 1.552, 1.657], "birefringence": 0.108, "reflectance_below_the_gap": 0.051, "electronic_polarisability_Å3_per_formula_unit": 5.02, "electronic_permittivity_tensor": [[2.4, 0, 0.02], [0, 2.41, 0], [0.02, 0, 2.74]], "born_charges_e": [{"site": "Ca1", "mean": 2.45, "tensor": [[2.26, -0.09, -0.25], [-0.11, 2.43, -0.18], [0.11, 0.08, 2.65]]}, {"site": "Ca2", "mean": 2.45, "tensor": [[2.39, -0.02, 0.19], [-0.03, 2.31, -0.08], [-0.03, 0.05, 2.64]]}, {"site": "C1", "mean": 2.26, "tensor": [[0.46, 0, 0.03], [0, 3.02, 0], [0.05, 0, 3.3]]}, {"site": "C2", "mean": 2.28, "tensor": [[2.35, 1.14, 0.03], [1.12, 1.15, -0.05], [0.07, -0.02, 3.33]]}, {"site": "O1", "mean": -1.49, "tensor": [[-0.68, 0, -0.01], [0, -2.37, 0], [0.01, 0, -1.43]]}, {"site": "O2", "mean": -1.6, "tensor": [[-1.14, 0, -0.01], [0.01, -1.41, 0.69], [-0.03, 0.68, -2.25]]}, {"site": "O3", "mean": -1.63, "tensor": [[-1.42, -0.13, -0.67], [-0.13, -1.24, -0.36], [-0.64, -0.34, -2.24]]}, {"site": "O4", "mean": -1.59, "tensor": [[-1.3, -0.12, 0.5], [-0.11, -1.22, 0.34], [0.51, 0.35, -2.26]]}, {"site": "O5", "mean": -1.51, "tensor": [[-1.9, -0.73, 0.07], [-0.72, -1.12, 0.06], [0.03, 0.01, -1.49]]}]}, "measured": ["Measured on CaCO3 (calcite, R-3c): electronic permittivity 2.683 (in the basal plane, extrapolated from visible refractive index, refractive index dispersion).", "Measured on CaCO3 (R-3c): electronic permittivity 2.63 (in the basal plane, infrared reflectance).", "Measured on CaCO3 (R-3c): electronic permittivity 2.17 (along c, infrared reflectance).", "Measured on CaCO3 (calcite): refractive index 1.658 (at 589 nm, one index of a birefringent crystal).", "Measured on CaCO3 (calcite, R-3c): size of the birefringence 0.172 (optically negative).", "Measured on CaCO3 (calcite, R-3c): size of the birefringence 0.17 (single crystal, visible light)."], "ground_state": {"method": "r²SCAN", "program": "dft", "energy_above_hull_meV_per_atom": 7, "magnetic_order": "none"}, "notes_on_the_results": {"notes": ["The structure's stability wasn't tested in HSE06. In r²SCAN a vibration at Γ is imaginary, at 62i cm⁻¹.", "The remaining notes are on the crystal's structure and ground state.", "The crystal lies 7 meV per atom above another structure of this formula, a measured one (COD 9000965) in space group R-3c."]}, "run_times": {"this_property": ["HSE06 single point (30 atoms, 8 k-points): 33 s on 16 vCPUs (Intel Xeon).", "HSE06 DFPT permittivity and Born charges with their ground state (30 atoms, 8 k-points, further k-points of its own for the field's response): 2.4 min on 16 vCPUs (Intel Xeon).", "Together these used 47 vCPU-minutes."]}}